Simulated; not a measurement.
{"material": "amorphous SiO₂/largely crystalline HfO₂ with an oxide layer of 75% Ta and 25% Cs", "family": "dipole layers between amorphous silica and largely crystalline hafnia", "design": {"dopant": "Ta", "codopant": "Cs", "share": 25}, "added_cations_1e14_per_cm2": {"Cs": 1.81, "Ta": 5.44}, "method": "Learned potentials made this structure. NEP89 quenched the two films, and PET-MAD relaxed them, and then, with every mass set to 25 u, melted the middle of the stack at 5000 K, held it at 3200 K for 4.5 ps, cooled it to 1400 K in 9 ps and then to 100 K, and relaxed it. r²SCAN at 500 eV (PAW, Γ point, dipole correction) then relaxed it for up to 12 steps, towards 0.12 eV/Å. Atoms tagged 0 stayed where the potentials put them, and those tagged 2 moved as one body. The undoped stacks' and crystalline oxides' values were calculated beforehand in the DFT code, with the same PAW files. A threshold shift is the vacuum step of a blank, which is the same stack with a layer of HfO₂, less this stack's.", "check_against_measurements": "This method missed its check: for six elements, differences between mean shifts were 0.32 V off, where 0.25 was allowed and predicting no change gives 0.44. That supports a large change's direction, and not its size. The other quantities are unchecked. No measured shift was compared for Cs.", "limits": "There is no silicon channel, gate metal or fixed charge, and the layer was put at the interface by hand. The potentials have no explicit long-range electrostatics. PET-MAD's energies favour large dipoles more than r²SCAN's do, so it probably exaggerates differences between layers. The slab's free faces can set its gap. The melt's height is fixed by an assumed volume for each oxide, which the added thickness mostly repeats.", "note": "This is one small glass. Its step scatters from glass to glass by 0.6 to 1.2 V, depending on the layer, so only the mean of many is a prediction. A state's shares are as the DFT code divides it among the atoms, and another division would give other shares.", "zero_of_the_shifts": "The blank only adds HfO₂ to HfO₂, which should shift nothing, yet its vacuum step lies 0.26 ± 0.05 V from that of the stack with no layer, for an unknown cause. So the zero of these shifts is unsure by about that much, and those from the blank were mostly more negative than the measured ones.", "threshold_shift_of_all_cells_V": {"mean": -0.837, "standard_error": 0.093, "cells": 128, "mean_from_the_stack_with_no_layer": -0.572}, "r2SCAN": {"vacuum_step_hafnia_less_silica_eV": -0.573, "slab_gap_eV": 4.334, "highest_filled_state_shares": {"O": 0.95, "Si": 0.0, "Hf": 0.04, "Ta": 0.0, "Cs": 0.0}, "lowest_empty_state_shares": {"O": 0.38, "Si": 0.02, "Hf": 0.03, "Ta": 0.56, "Cs": 0.0}, "threshold_shift_V": -1.016, "largest_force_left_eV_per_angstrom": 0.103, "dopants": {"Cs": {"effective_coordination_number": 6.87, "oxygen_bond_angstrom": 3.185, "share_of_its_oxygens_on_Si": 0.12, "share_of_its_oxygens_on_Hf": 0.44}, "Ta": {"effective_coordination_number": 4.31, "oxygen_bond_angstrom": 1.889, "share_of_its_oxygens_on_Si": 0.17, "share_of_its_oxygens_on_Hf": 0.48}}, "Si_O_Si_bridges": 46, "oxygens_on_one_Si": 4, "O_O_bonds": 0}, "structure_from_the_learned_potentials": {"cell_angstrom": [10.5, 10.5, 30.0], "elements": "O Si O O Si O O O O O O O Si Si O O Si Si O O Si O O O O O O Si Si O Si Si O Si Si Si O Si O O O Si Si O O O O O Si Si O O Si Si O O O O O O Si O O O O Si O O O O Si O O O O Hf O O Hf O O O O O O O Hf O O O O O O Hf O O O O Hf O O O Hf Hf O O Hf Hf O O O O O O O O Hf O Hf O Hf Hf O Hf O Hf O Hf O Hf Hf O Hf O O Hf O Hf Hf O O Hf O Hf Ta O O O O O O Ta Ta O Ta O O O Cs O O Ta Cs O O O Ta O", "tags": "111010100010011100000100100111111011000101011111000100100001010010110010122222112211112221212122112212111122211111121222122221212111212122211211111111111111111111111111", "positions_angstrom": [[2.348, 2.916, 9.923], [2.18, 8.293, 11.983], [7.939, 1.866, 12.332], [10.174, 3.996, 5.238], [6.36, 1.786, 12.798], [6.128, 1.006, 5.716], [4.905, 1.988, 9.519], [4.032, 7.667, 8.339], [0.287, 7.834, 7.554], [8.171, 8.088, 7.904], [0.869, 2.709, 15.165], [9.475, 1.37, 5.629], [5.433, 10.312, 6.61], [3.898, 3.324, 9.341], [9.887, 8.504, 9.872], [9.036, 10.186, 11.672], [9.619, 8.668, 8.304], [2.504, 10.096, 6.872], [2.319, 4.42, 5.617], [2.261, 8.677, 6.07], [0.765, 8.012, 6.01], [6.9, 7.17, 9.919], [1.303, 0.606, 6.499], [10.314, 9.224, 5.399], [8.5, 7.648, 11.958], [5.412, 8.695, 6.293], [7.575, 3.194, 5.54], [3.413, 6.103, 13.738], [4.875, 9.57, 11.773], [4.661, 4.481, 10.246], [6.968, 7.215, 11.526], [8.849, 1.199, 11.167], [10.4, 4.153, 9.778], [4.936, 7.294, 7.035], [5.302, 4.622, 11.73], [0.853, 3.113, 10.593], [6.409, 2.52, 7.842], [6.594, 1.3, 8.904], [6.242, 6.45, 7.482], [10.308, 1.822, 10.803], [8.523, 5.543, 8.462], [9.637, 8.713, 11.445], [10.264, 0.127, 6.283], [7.857, 1.198, 9.838], [2.502, 5.039, 14.57], [3.371, 9.347, 12.442], [6.536, 5.696, 11.938], [5.899, 8.32, 12.112], [9.132, 2.937, 5.947], [0.816, 5.0, 5.87], [6.099, 10.469, 8.093], [2.434, 8.003, 10.41], [6.217, 2.586, 6.217], [9.75, 4.507, 8.336], [2.335, 7.034, 12.965], [9.269, 3.171, 7.551], [0.504, 5.069, 7.468], [4.152, 6.164, 6.159], [0.719, 6.55, 5.306], [4.565, 9.509, 10.182], [3.755, 4.588, 6.389], [4.115, 5.165, 12.65], [2.544, 9.824, 8.464], [3.454, 4.271, 7.953], [0.601, 8.698, 12.18], [7.463, 6.754, 8.475], [5.727, 3.159, 12.244], [5.608, 0.457, 12.179], [3.888, 0.28, 6.469], [4.923, 3.544, 5.891], [3.398, 8.756, 9.336], [9.679, 10.195, 7.746], [9.134, 0.7, 21.101], [2.747, 2.443, 22.742], [0.021, 2.435, 22.936], [4.151, 7.684, 23.232], [2.779, 0.686, 24.693], [8.031, 0.686, 24.693], [10.354, 4.229, 19.476], [9.073, 9.608, 19.203], [0.015, 5.931, 22.941], [8.025, 4.185, 24.707], [1.308, 4.285, 20.909], [6.587, 4.088, 20.74], [0.996, 6.08, 19.029], [2.196, 7.049, 16.284], [9.398, 4.182, 23.232], [2.775, 4.183, 24.702], [0.34, 0.68, 24.751], [9.014, 5.83, 19.191], [2.738, 5.929, 22.745], [3.96, 9.438, 19.261], [7.988, 5.929, 22.746], [7.586, 5.835, 20.605], [7.998, 2.445, 22.746], [0.022, 9.429, 22.933], [1.364, 0.78, 20.605], [1.05, 9.335, 19.023], [1.489, 2.434, 24.324], [8.028, 7.682, 24.697], [0.962, 1.06, 17.35], [5.586, 7.689, 24.762], [5.08, 7.629, 19.315], [10.492, 0.712, 19.114], [6.474, 2.302, 19.116], [3.458, 6.281, 18.915], [4.151, 4.186, 23.231], [6.74, 2.437, 24.329], [5.268, 9.434, 22.94], [3.898, 4.212, 20.822], [3.854, 0.727, 21.112], [3.209, 4.147, 17.35], [6.574, 7.639, 20.796], [6.109, 5.818, 18.983], [6.578, 0.547, 20.849], [0.336, 7.683, 24.757], [5.258, 3.895, 19.07], [5.591, 0.686, 24.754], [9.403, 7.68, 23.229], [5.584, 4.185, 24.76], [7.732, 9.397, 20.71], [4.157, 0.687, 23.228], [2.776, 7.682, 24.699], [6.735, 5.934, 24.332], [5.272, 2.438, 22.939], [7.837, 2.353, 20.626], [5.264, 5.937, 22.946], [2.448, 9.466, 20.594], [2.746, 9.433, 22.744], [2.44, 6.027, 20.699], [10.27, 7.763, 19.375], [3.93, 2.212, 19.054], [1.488, 9.43, 24.324], [7.063, 8.607, 15.773], [7.998, 9.433, 22.745], [2.604, 2.497, 20.598], [0.334, 4.181, 24.758], [9.408, 0.682, 23.227], [6.738, 9.434, 24.326], [10.033, 5.132, 14.122], [1.322, 7.712, 20.899], [1.484, 5.929, 24.328], [3.892, 7.6, 21.083], [5.192, 0.609, 19.362], [5.162, 1.728, 16.036], [5.635, 3.276, 16.895], [9.368, 7.905, 17.415], [9.1, 4.135, 21.114], [9.123, 7.732, 21.053], [4.827, 7.863, 17.268], [3.288, 1.909, 16.015], [2.176, 5.74, 17.47], [5.184, 8.415, 15.591], [9.282, 2.475, 19.133], [0.947, 4.123, 13.948], [1.102, 3.622, 12.117], [5.629, 0.512, 17.326], [1.352, 2.801, 18.954], [1.058, 9.549, 15.354], [4.542, 6.961, 14.498], [6.63, 9.203, 18.833], [8.055, 9.238, 17.363], [8.031, 5.274, 16.254], [4.496, 10.018, 15.153], [0.677, 4.427, 17.141], [6.204, 1.763, 14.399], [1.771, 2.695, 16.936], [8.842, 0.238, 16.876]]}, "structure_after_r2SCAN": {"cell_angstrom": [10.5, 10.5, 30.0], "elements": "O Si O O Si O O O O O O O Si Si O O Si Si O O Si O O O O O O Si Si O Si Si O Si Si Si O Si O O O Si Si O O O O O Si Si O O Si Si O O O O O O Si O O O O Si O O O O Si O O O O Hf O O Hf O O O O O O O Hf O O O O O O Hf O O O O Hf O O O Hf Hf O O Hf Hf O O O O O O O O Hf O Hf O Hf Hf O Hf O Hf O Hf O Hf Hf O Hf O O Hf O Hf Hf O O Hf O Hf Ta O O O O O O Ta Ta O Ta O O O Cs O O Ta Cs O O O Ta O", "tags": "111010100010011100000100100111111011000101011111000100100001010010110010122222112211112221212122112212111122211111121222122221212111212122211211111111111111111111111111", "positions_angstrom": [[2.28, 2.843, 9.853], [2.166, 8.199, 11.924], [7.95, 1.693, 12.453], [10.174, 3.996, 5.238], [6.35, 1.676, 12.873], [6.128, 1.006, 5.716], [4.874, 1.978, 9.48], [4.032, 7.667, 8.339], [0.287, 7.834, 7.554], [8.171, 8.088, 7.904], [0.889, 2.513, 15.137], [9.475, 1.37, 5.629], [5.433, 10.312, 6.61], [3.842, 3.29, 9.346], [9.866, 8.441, 9.868], [9.054, 10.087, 11.66], [9.619, 8.668, 8.304], [2.504, 10.096, 6.872], [2.319, 4.42, 5.617], [2.261, 8.677, 6.07], [0.765, 8.012, 6.01], [6.88, 7.131, 9.919], [1.303, 0.606, 6.499], [10.314, 9.224, 5.399], [8.455, 7.551, 11.956], [5.412, 8.695, 6.293], [7.575, 3.194, 5.54], [3.326, 5.916, 13.7], [4.835, 9.495, 11.816], [4.52, 4.42, 10.346], [6.912, 7.133, 11.529], [8.818, 1.11, 11.216], [10.369, 4.116, 9.778], [4.936, 7.294, 7.035], [5.259, 4.476, 11.794], [0.807, 3.037, 10.564], [6.409, 2.52, 7.842], [6.594, 1.3, 8.904], [6.242, 6.45, 7.482], [10.247, 1.762, 10.785], [8.523, 5.543, 8.462], [9.614, 8.6, 11.451], [10.264, 0.127, 6.283], [7.799, 1.169, 9.902], [2.158, 5.111, 14.476], [3.313, 9.274, 12.448], [6.427, 5.632, 11.932], [5.848, 8.231, 12.125], [9.132, 2.937, 5.947], [0.816, 5.0, 5.87], [6.099, 10.469, 8.093], [2.363, 8.022, 10.335], [6.217, 2.586, 6.217], [9.75, 4.507, 8.336], [2.479, 6.83, 12.672], [9.269, 3.171, 7.551], [0.504, 5.069, 7.468], [4.152, 6.164, 6.159], [0.719, 6.55, 5.306], [4.55, 9.474, 10.215], [3.755, 4.588, 6.389], [4.139, 4.793, 12.899], [2.544, 9.824, 8.464], [3.454, 4.271, 7.953], [0.575, 8.516, 12.2], [7.463, 6.754, 8.475], [5.832, 3.023, 12.155], [5.581, 0.363, 12.239], [3.888, 0.28, 6.469], [4.923, 3.544, 5.891], [3.393, 8.756, 9.332], [9.679, 10.195, 7.746], [9.314, 0.36, 21.168], [2.906, 2.13, 22.837], [0.181, 2.122, 23.032], [4.311, 7.371, 23.327], [2.939, 0.373, 24.788], [8.19, 0.374, 24.789], [10.554, 3.925, 19.564], [9.182, 9.264, 19.226], [0.174, 5.618, 23.036], [8.184, 3.873, 24.803], [1.467, 3.949, 21.058], [6.77, 3.813, 20.904], [1.196, 5.749, 19.189], [2.151, 6.846, 16.553], [9.558, 3.869, 23.328], [2.935, 3.87, 24.798], [0.5, 0.367, 24.847], [9.215, 5.531, 19.307], [2.898, 5.616, 22.84], [4.141, 9.143, 19.396], [8.148, 5.616, 22.842], [7.79, 5.559, 20.718], [8.157, 2.132, 22.842], [0.181, 9.117, 23.028], [1.542, 0.525, 20.654], [1.202, 9.043, 19.136], [1.648, 2.121, 24.42], [8.187, 7.369, 24.793], [0.812, 0.88, 17.495], [5.746, 7.376, 24.857], [5.234, 7.302, 19.391], [10.57, 0.323, 19.306], [6.685, 2.053, 19.227], [3.701, 5.665, 18.972], [4.311, 3.873, 23.327], [6.899, 2.124, 24.424], [5.427, 9.121, 23.036], [4.088, 3.919, 21.029], [4.01, 0.426, 21.207], [3.109, 3.91, 16.787], [6.715, 7.341, 20.916], [6.353, 5.541, 19.091], [6.759, 0.23, 20.912], [0.496, 7.37, 24.852], [5.456, 3.659, 19.311], [5.75, 0.373, 24.85], [9.562, 7.367, 23.324], [5.744, 3.873, 24.856], [7.865, 9.058, 20.785], [4.316, 0.374, 23.324], [2.935, 7.369, 24.795], [6.894, 5.622, 24.428], [5.432, 2.125, 23.034], [8.031, 2.068, 20.727], [5.424, 5.624, 23.041], [2.617, 9.172, 20.694], [2.905, 9.12, 22.839], [2.62, 5.678, 20.794], [10.456, 7.422, 19.456], [4.153, 2.003, 19.227], [1.647, 9.117, 24.42], [7.094, 8.015, 15.91], [8.157, 9.12, 22.84], [2.765, 2.223, 20.698], [0.493, 3.868, 24.854], [9.568, 0.369, 23.322], [6.897, 9.121, 24.422], [9.751, 4.738, 14.053], [1.504, 7.404, 20.981], [1.643, 5.617, 24.424], [4.053, 7.245, 21.126], [5.346, 0.355, 19.471], [5.143, 1.465, 16.175], [5.575, 3.005, 17.062], [9.578, 7.53, 17.485], [9.264, 3.836, 21.209], [9.284, 7.426, 21.13], [4.789, 7.574, 17.373], [3.256, 1.438, 16.259], [2.268, 5.396, 17.538], [5.216, 8.083, 15.695], [9.512, 2.162, 19.27], [0.794, 3.936, 13.913], [1.096, 3.504, 12.087], [5.721, 0.282, 17.448], [1.718, 2.721, 18.956], [1.13, 9.322, 15.484], [4.378, 6.787, 14.547], [6.764, 8.813, 18.882], [8.178, 8.766, 17.394], [8.089, 4.776, 16.402], [4.718, 9.756, 15.257], [0.621, 4.169, 17.297], [6.093, 1.708, 14.46], [1.714, 2.435, 16.936], [8.811, -0.263, 16.691]]}, "run_times": ["melt and quench of 2 cells with the learned potential PET-MAD, 64 runs (168 atoms): 2,110 to 6,771 s each on 4 vCPUs (AMD EPYC, Intel Xeon).", "r²SCAN relaxation, 128 runs (168 atoms): 144 to 1,174 s each on 16 vCPUs (AMD EPYC, Intel Xeon).", "HSE06 single point, 4 runs (168 atoms): 467 to 1,101 s each on 16 vCPUs (AMD EPYC)."]}